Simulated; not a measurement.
{"formula": "Y3Cu2In4", "space_group": "C2/m", "property": "orbital make-up of the electronic states", "method": {"name": "r²SCAN, with Löwdin's projections of the states", "program": "our DFT code", "known_error": "In our tests on 61 crystals, our DFT code and VASP agreed within 0.05 eV on a centre and 1 point on a share nine times in ten, but another choice of orbitals often changes a share by 10 to 60% of itself, and typically moves a centre by 0.1 eV, or by 0.3 for an early metal's d and 0.7 for a metal's p."}, "notes": ["Our DFT code projects the states on free atoms' orbitals, made orthogonal by Löwdin's method, and our own script averages over energy, so counts and shares are approximate.", "A shell's centre is the mean energy of the middle 80% of its filled states, over all its element's atoms, and its marks are the means around their 10% and 90% points. Its count includes its share of the bonds, so a formally empty shell has one too.", "Energies are from the Fermi level, and states are counted down to −12 eV, or −17 for Y 4d, In 5s and In 5p. A shell may have gaps between its marks, so its centre is a mean and needn't be a level. Weight in a distant band can pull a mark far out, and the centre too.", "Densities of states are of both spins, and are converged to about 5%, except beside narrow peaks and in dips. Those at the Fermi level are averaged over about 0.1 eV, so beside a steep edge they take in its tail.", "The rest of the states lies in shells that aren't named, such as most elements' outer s, or in no orbital, as between the atoms. Most metals' empty p shells aren't projected on, so their neighbours' counts and shares take in part of that weight.", "The d shell of Y is wide enough to take in part of the neighbours' states, so its weight in the filled states and at the Fermi level can be too high.", "These states are calculated without spin–orbit coupling, which would split In 5p."], "structure": {"cell": {"a": 10.922, "b": 4.632, "c": 8.915, "beta": 113.65}, "sites": [["Y", "2a", 0, 0, 0], ["Y", "4i", 0.3272, 0, 0.3526], ["Cu", "4i", 0.3993, 0, 0.7261], ["In", "4i", 0.0371, 0, 0.3628], ["In", "4i", 0.2691, 0, 0.9168]], "relaxed_in": "r²SCAN", "starting_structure": "a calculated one from the Alexandria database"}, "values": {"filled_shells": {"Y 4d": {"electrons_per_atom": 2.1, "centre_eV": -2.15, "lower_mark_eV": -5.9, "upper_mark_eV": -0.3}, "Cu 3d": {"electrons_per_atom": 9.7, "centre_eV": -3.08, "lower_mark_eV": -3.5, "upper_mark_eV": -2.5}, "In 5s": {"electrons_per_atom": 1.1, "centre_eV": -6.14, "lower_mark_eV": -8.1, "upper_mark_eV": -2.6}, "In 5p": {"electrons_per_atom": 2.4, "centre_eV": -2.52, "lower_mark_eV": -6.0, "upper_mark_eV": -0.7}}, "states_at_the_fermi_level_per_eV_per_atom": 0.5, "mean_states_per_eV_per_atom_in_ranges_from_the_fermi_level": {"−1.5 to 0 eV": 0.54, "−0.3 to 0 eV": 0.47, "0 to 0.3 eV": 0.6, "0 to 1.5 eV": 0.47}, "shares_at_the_fermi_level_percent": {"Y 4d": 61, "In 5p": 23, "Cu 3d": 5, "In 5s": 2, "the rest": 9}, "states_at_the_fermi_level_per_eV_per_atom_of_its_element": {"Y 4d": 0.92, "Cu 3d": 0.11, "In 5s": 0.021, "In 5p": 0.26}}, "ground_state": {"method": "r²SCAN", "program": "our DFT code", "energy_above_hull_meV_per_atom": 32, "magnetic_order": "none"}, "notes_on_the_results": {"notes": ["Within 1.5 eV of the Fermi level the density of states, per eV and atom and averaged over about 0.1 eV, is highest (0.76) at −1.20 eV. Within 1.5 eV of the Fermi level it is lowest (0.33) at −0.50 eV."]}, "run_times": {"this_property": ["Our DFT code, r²SCAN single point with density of states (9 atoms, 9×9×9 k-mesh, 16×16×16 k-mesh for the density of states): 2.3 min on 16 vCPUs (AMD EPYC)."]}}